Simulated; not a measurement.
{"formula": "Rb2B4O7", "space_group": "P-1", "property": "Bader charges", "method": {"name": "r²SCAN, with Bader's analysis of the density", "program": "our DFT code", "known_error": "In our tests on over 100 crystals, our DFT code's and VASP's mean charges of an element differed by 0.01 e in the median, and by about 0.3 e at most, in perchlorates, where our DFT code's match a calculation with all the electrons."}, "notes": ["A Bader charge is not an oxidation state: in a salt it's usually smaller, and in an alloy it also counts how the atoms share the space.", "Our own script averages the atoms' charges, and gives any maximum of the density on a bond between two like atoms of a non-metal or metalloid to those atoms.", "The remaining notes are on the crystal's structure and ground state.", "The gap in r²SCAN is typically 20 to 30% too narrow, by our tests."], "structure": {"cell": {"a": 6.656, "b": 9.861, "c": 10.642, "alpha": 89.27, "beta": 76.62, "gamma": 78.69}, "sites": [["Rb", "2i", 0.1383, 0.124, 0.0501], ["Rb", "2i", 0.1682, 0.5201, 0.125], ["Rb", "2i", 0.259, 0.6205, 0.5079], ["Rb", "2i", 0.2624, 0.9906, 0.406], ["B", "2i", 0.0624, 0.1616, 0.7403], ["B", "2i", 0.1978, 0.2906, 0.5521], ["B", "2i", 0.2967, 0.9136, 0.7351], ["B", "2i", 0.3361, 0.3104, 0.7495], ["B", "2i", 0.3528, 0.793, 0.1474], ["B", "2i", 0.3709, 0.5588, 0.8025], ["B", "2i", 0.4052, 0.2919, 0.3202], ["B", "2i", 0.4318, 0.7743, 0.8987], ["O", "2i", 0.0328, 0.2346, 0.6203], ["O", "2i", 0.1401, 0.8441, 0.1687], ["O", "2i", 0.1644, 0.0165, 0.6902], ["O", "2i", 0.1865, 0.2268, 0.8054], ["O", "2i", 0.2101, 0.3064, 0.4218], ["O", "2i", 0.2756, 0.4471, 0.8214], ["O", "2i", 0.2973, 0.9017, 0.8632], ["O", "2i", 0.3152, 0.6579, 0.9004], ["O", "2i", 0.3375, 0.333, 0.6102], ["O", "2i", 0.3689, 0.2547, 0.1982], ["O", "2i", 0.43, 0.8191, 0.643], ["O", "2i", 0.4417, 0.7522, 0.2494], ["O", "2i", 0.4764, 0.7875, 0.0247], ["O", "2i", 0.4827, 0.4255, 0.3087]], "relaxed_in": "r²SCAN", "starting_structure": "a calculated one from the Materials Project"}, "values": {"mean_charges_e": {"Rb": 0.89, "B": 2.42, "O": -1.64}, "mean_basin_volumes_Å3": {"Rb": 25.9, "B": 1.4, "O": 15.2}}, "ground_state": {"method": "r²SCAN", "program": "our DFT code", "energy_above_hull_meV_per_atom": 0, "magnetic_order": "none"}, "run_times": {"this_property": ["Our DFT code, r²SCAN single point with Bader charges (52 atoms, 72 k-points): 57 s on 16 vCPUs (AMD EPYC)."]}}